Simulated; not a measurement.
{"formula": "RbZn4As3", "space_group": "P4/mmm", "property": "Bader charges", "method": {"name": "r²SCAN, with Bader's analysis of the density", "program": "our DFT code", "known_error": "In our tests on over 100 crystals, our DFT code's and VASP's mean charges of an element differed by 0.01 e in the median, and by about 0.3 e at most, in perchlorates, where our DFT code's match a calculation with all the electrons."}, "notes": ["Sites are numbered by element in the order of the structure's list, and are given only where an element's atoms differ by 0.05 e or more.", "A Bader charge is not an oxidation state: in a salt it's usually smaller, and in an alloy it also counts how the atoms share the space.", "Our own script averages the atoms' charges, and gives any maximum of the density on a bond between two like atoms of a non-metal or metalloid to those atoms."], "caution": "The crystal's structure or ground state is in some doubt; see the notes after the results.", "structure": {"cell": {"a": 4.147, "c": 10.429}, "sites": [["Rb", "1a", 0, 0, 0], ["Zn", "4i", 0, 0.5, 0.3426], ["As", "1b", 0, 0, 0.5], ["As", "2h", 0.5, 0.5, 0.2109]], "relaxed_in": "r²SCAN", "starting_structure": "a measured one from the Crystallography Open Database"}, "values": {"mean_charges_e": {"Rb": 0.8, "Zn": 0.56, "As": -1.02}, "charges_of_unlike_sites_e": {"As1": -1.08, "As2": -0.99}, "mean_basin_volumes_Å3": {"Rb": 28.6, "Zn": 14.9, "As": 30.3}}, "ground_state": {"method": "r²SCAN", "program": "our DFT code", "energy_above_hull_meV_per_atom": 0, "magnetic_order": "none"}, "notes_on_the_results": {"notes": ["The remaining notes are on the crystal's structure and ground state.", "Learned potentials relaxed some other structures of this formula and put them higher, and DFT didn't calculate them, so one may still be lower.", "In r²SCAN, a gap as narrow as this crystal's is often half the real one, or less."]}, "run_times": {"this_property": ["Our DFT code, r²SCAN single point with Bader charges (8 atoms, 256 k-points): 10 s on 4 vCPUs (AMD EPYC)."]}}